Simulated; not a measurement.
{"formula": "LuWO4", "space_group": "I4_1/a", "property": "a calculation that gave no result", "of": {"calculation": "magnetocrystalline anisotropy", "settings": {"functional": "r2SCAN", "self-consistent": false}}, "method": {"name": "magnetocrystalline anisotropy, for the crystal as relaxed in r²SCAN+U (U = 3 eV on W)", "program": "dft"}, "notes": ["The remaining notes are on the crystal's structure and ground state.", "The gap in r²SCAN+U may be too narrow, but a U on Mo or W can also open a gap in a crystal that is really a metal.", "The magnetic orders were compared without spin–orbit coupling, which is strong on W, and can change which is lowest.", "r²SCAN+U can choose the wrong magnetic order, or give one to a crystal that really has none.", "A U can give moments to a compound with one d electron that really has none, as it does the metal SrVO₃, and VO₂, whose ions really pair."], "caution": "The crystal's structure or ground state is in some doubt; see the notes after the results.", "structure": {"origin_choice": 2, "cell": {"a": 5.154, "c": 10.831}, "sites": [["Lu", "4a", 0, 0.25, 0.125], ["W", "4b", 0, 0.25, 0.625], ["O", "16f", 0.1808, 0.0095, 0.2913]], "relaxed_in": "r²SCAN+U (U = 3 eV on W)", "starting_structure": "a calculated one from the Alexandria database"}, "ground_state": {"method": "r²SCAN+U", "program": "dft", "energy_above_hull_meV_per_atom": 38, "magnetic_order": "antiferromagnetic"}, "notes_on_the_results": {"notes": ["The anisotropy is not settled, since second variation couldn't be solved, and self-consistent runs alone aren't made for an order of so low a symmetry. The finest k-mesh has 64 points, with a smearing of 0.05 eV.", "The remaining notes are on the crystal's structure and ground state.", "Another structure of this formula, one from the Materials Project in space group P2/c, lies 29 meV per atom below the crystal."]}, "run_times": {"this_calculation": ["r²SCAN single point with force-theorem magnetic anisotropy, stopped by an error (24 atoms, 40 k-points, spin-polarised): 68 s on 16 vCPUs (AMD EPYC).", "r²SCAN single point, 2 runs (24 atoms, spin-polarised): 23 s (40 k-points) and 26 s (64 k-points) on 16 vCPUs (AMD EPYC).", "pymatgen, Ewald sums of magnetic dipoles: 1 s on 4 vCPUs (Intel Xeon).", "Together these used 31 vCPU-minutes."]}}